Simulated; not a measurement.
{"formula": "SrTeSe2", "space_group": "Pm", "property": "Seebeck coefficient against doping and temperature", "of": {"carriers": "electrons"}, "method": {"name": "Boltzmann equation at a constant relaxation time, on r²SCAN's bands with spin–orbit coupling and without rVV10", "program": "The DFT code and BoltzTraP2 26.3.1", "known_error": "In our tests on 18 doped crystals with gaps under 1 eV in r²SCAN, it missed 76 measured coefficients by 24 μV/K in the median, and nine in ten by under 100."}, "notes": ["BoltzTraP2 interpolated the bands from 574 k-points that symmetry leaves distinct, and misses further points near the edges by about 1 meV.", "The undoped values hang on the gap, and the coefficient above all on the assumption that electrons and holes have the same relaxation time. At 300 K they hold only for a perfect crystal, since a real one's defects can outnumber so few carriers.", "Each mass is that of one parabolic band with as many electrons and the same conductivity or Seebeck coefficient. Those are of the electrons alone, and count the undoped crystal's own among them.", "The values without an axis are for grains of all orientations side by side. In so low a symmetry the axes are the conductivity's principal ones, which are found anew at each doping and temperature.", "While one sign of carrier conducts, the coefficient depends on how the relaxation time changes with energy, and not on its length. The second set of values has scattering in proportion to the density of states, which in doped crystals missed measurements by more, nearly always falling short, and sometimes had the wrong sign.", "Doping only moves the Fermi level in the static crystal's bands, which is crude at 10²¹ per cm³. Phonon drag and polarons are left out, and whether the crystal can be so doped or so heated isn't calculated.", "The remaining notes are on the crystal's structure and ground state.", "Without spin–orbit coupling, a narrow gap in r²SCAN+rVV10 of a compound of Sb, Te, Hg or Tl can be too wide as well as too narrow.", "With spin–orbit coupling a gap in r²SCAN+rVV10 is usually too narrow, so it needn't be nearer the real one than the gap without."], "caution": "Some of these results are doubtful; see the notes after them.", "structure": {"cell": {"a": 4.434, "b": 7.746, "c": 7.077, "beta": 92.34}, "sites": [["Sr", "1a", 0, 0, 0], ["Sr", "1b", 0.0126, 0.5, 0.3013], ["Te", "1a", 0.2559, 0, 0.4734], ["Te", "1b", 0.3258, 0.5, 0.8731], ["Se", "2c", -0.0094, 0.25, 0.6492], ["Se", "2c", 0.5133, 0.2546, 0.1405]], "relaxed_in": "r²SCAN+rVV10", "starting_structure": "a calculated one from the Alexandria database"}, "values": {"net_doping_per_cm3": [1e+18, 1e+19, 1e+20, 1e+21], "seebeck_coefficient_microvolt_per_K": {"300 K": [-347, -173, -77, -35], "600 K": [-435, -289, -140, -65], "900 K": [-206, -324, -196, -91]}, "seebeck_coefficient_with_scattering_by_density_of_states_microvolt_per_K": {"300 K": [-274, -99, -22, -4], "600 K": [-358, -186, -51, -8], "900 K": [-246, -234, -91, -15]}, "seebeck_coefficient_by_axis_microvolt_per_K": {"best conducting": {"300 K": [-353, -179, -82, -35], "600 K": [-447, -298, -145, -64], "900 K": [-226, -334, -200, -88]}, "second": {"300 K": [-344, -170, -77, -37], "600 K": [-430, -287, -141, -68], "900 K": [-205, -326, -199, -96]}, "third": {"300 K": [-332, -154, -50, -14], "600 K": [-391, -250, -100, -52], "900 K": [-90, -258, -149, -87]}}, "conductivity_over_relaxation_time_1e18_per_ohm_m_s": {"300 K": [0.1, 0.97, 7.6, 42], "600 K": [0.093, 0.82, 6.9, 42], "900 K": [0.35, 0.78, 6.1, 41]}, "conductivity_over_relaxation_time_by_axis_1e18_per_ohm_m_s": {"best conducting": {"300 K": [0.15, 1.5, 13, 73], "600 K": [0.15, 1.3, 12, 73], "900 K": [0.55, 1.3, 10, 70]}, "second": {"300 K": [0.12, 1.1, 8.4, 49], "600 K": [0.1, 0.92, 7.6, 49], "900 K": [0.39, 0.87, 6.9, 48]}, "third": {"300 K": [0.037, 0.34, 1.8, 4.2], "600 K": [0.028, 0.24, 1.5, 4.6], "900 K": [0.094, 0.19, 1.2, 4.9]}}, "undoped_seebeck_coefficient_microvolt_per_K": {"300 K": -247, "600 K": -163, "900 K": -158}, "undoped_seebeck_coefficient_with_scattering_by_density_of_states_microvolt_per_K": {"300 K": -594, "600 K": -318, "900 K": -232}, "undoped_seebeck_coefficient_by_axis_microvolt_per_K": {"best conducting": {"300 K": -276, "600 K": -194, "900 K": -180}, "second": {"300 K": -178, "600 K": -134, "900 K": -156}, "third": {"300 K": -366, "600 K": -117, "900 K": -38}}, "undoped_conductivity_over_relaxation_time_1e18_per_ohm_m_s": {"300 K": 0.00011, "600 K": 0.034, "900 K": 0.32}, "undoped_conductivity_over_relaxation_time_by_axis_1e18_per_ohm_m_s": {"best conducting": {"300 K": 0.00015, "600 K": 0.052, "900 K": 0.51}, "second": {"300 K": 0.00013, "600 K": 0.039, "900 K": 0.36}, "third": {"300 K": 3.7e-05, "600 K": 0.011, "900 K": 0.09}}, "undoped_carriers_of_each_sign_per_cm3": {"300 K": 660000000000000.0, "600 K": 2.6e+17, "900 K": 3.2e+18}, "fermi_level_above_the_conduction_band_bottom_eV": {"300 K": [-0.03, 0.04, 0.17, 0.46], "600 K": [-0.14, -0.02, 0.15, 0.44], "900 K": [-0.18, -0.1, 0.1, 0.42]}, "conductivity_mass_in_electron_masses": {"300 K": [0.28, 0.29, 0.37, 0.67], "600 K": [0.33, 0.34, 0.41, 0.67], "900 K": [0.41, 0.41, 0.46, 0.69]}, "seebeck_mass_in_electron_masses": {"300 K": [0.32, 0.35, 0.58, 1.2], "600 K": [0.45, 0.47, 0.6, 1.1], "900 K": [0.57, 0.58, 0.67, 1.1]}, "highest_power_factor_over_relaxation_time_1e10_W_per_m_K2_s": {"300 K": 5.2, "600 K": 18, "900 K": 34}, "doping_at_that_power_factor_per_cm3": {"300 K": 1e+21, "600 K": 1e+21, "900 K": 1e+21}, "seebeck_coefficient_at_that_power_factor_microvolt_per_K": {"300 K": -35, "600 K": -65, "900 K": -91}, "with_a_coefficient_of_at_least_100_microvolt_per_K": {"highest_power_factor_over_relaxation_time_1e10_W_per_m_K2_s": {"300 K": 4.4, "600 K": 14, "900 K": 33}, "doping_at_that_power_factor_per_cm3": {"300 K": 5e+19, "600 K": 2e+20, "900 K": 7e+20}, "seebeck_coefficient_at_that_power_factor_microvolt_per_K": {"300 K": -100, "600 K": -115, "900 K": -101}}, "gap_of_these_bands_eV": 0.48}, "ground_state": {"method": "r²SCAN+rVV10", "program": "dft", "energy_above_hull_meV_per_atom": 56, "magnetic_order": "none"}, "notes_on_the_results": {"notes": ["The undoped crystal's own electrons and holes change the coefficient by 10 μV/K or more up to 10¹⁸ per cm³ at 600 K and up to 10¹⁹ at 900 K, and the second set's often at heavier doping and lower temperature too. Those values hang on the gap, and on giving electrons and holes the same relaxation time. r²SCAN usually makes a gap too narrow. HSE06 gives these bands a gap of 0.78 eV.", "The bands have a gap of 0.48 eV, against a gap of 0.61 eV without spin–orbit coupling.", "Within 0.3 eV of their bottom, the conduction bands have minima at a point near k = (0.18, 0, 0.03) (2 valleys, in one spin–orbit branch) and at a point near k = (0.18, 0, 0.02) (2 valleys, in one spin–orbit branch, 0.11 eV higher). Here k is in the reciprocal axes of the conventional cell. Valleys with a barrier of under 15 meV between them count as one. Where the coupling parts the spins, a valley that is named for a point may lie beside it.", "The highest power factor is sought among the dopings of 10¹⁷ to 10²¹ per cm³ that give the coefficient the carriers' own sign, and leave the Fermi level within 0.5 eV of the gap. At 300, 600 and 900 K it is still rising at one of those limits. At 300, 600 and 900 K its coefficient is under 100 μV/K in size, so the carriers' own conduction of heat would leave a poor thermoelectric."]}, "run_times": {"this_property": ["r²SCAN single point, 2 runs (8 atoms): 14 s (45 k-points) and 21 s (168 k-points) on 4 vCPUs (AMD EPYC).", "r²SCAN single point with band energies (8 atoms, 90 k-points, bands at 176 k-points): 17 s on 16 vCPUs (AMD EPYC).", "r²SCAN single point with band energies, 2 runs (8 atoms, 90 k-points): 19 s (bands at 20 k-points) and 25 s (bands at 30 k-points) on 4 vCPUs (AMD EPYC).", "r²SCAN+SOC single point with band energies, 4 runs (8 atoms, 84 k-points): from 26 s (bands at 55 k-points) to 71 s (bands at 258 k-points) on 16 vCPUs (AMD EPYC), summing to 3.3 min.", "BoltzTraP2, band interpolation and Boltzmann transport (8 atoms, 10 bands, 574 irreducible k-points): 29 s on 4 vCPUs (AMD EPYC).", "BoltzTraP2, band interpolation and search for valleys (8 atoms, 10 bands, 574 irreducible k-points): 24 s on 4 vCPUs (AMD EPYC).", "Together these used 66 vCPU-minutes."]}}